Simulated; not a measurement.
{"formula": "Mg3TeO6", "space_group": "R-3", "property": "point defect", "of": {"defect": "O vacancy", "site": ["O", "18f", 0.0291, 0.2017, 0.4006]}, "method": {"name": "HSE06 supercell at one k-point, with the atoms held where r²SCAN left them after a search in PBEsol, and corrected for its size", "program": "VASP 6.6.1, with our DFT code for the band gap and the permittivities, and pydefect 0.10.1 for the correction", "known_error": "Seven anion vacancies' levels were 0.5 eV from measured ones on average."}, "notes": ["VASP then ran HSE06 on three of the defect's structures and on the perfect cell, with the atoms held. Those are the states that were stable in r²SCAN or might become so, and the hybrid hasn't tested any other charge. The valence-band top is the perfect cell's highest level, moved by r²SCAN's step from its k-point to the true top, and the gap of 5.1 eV is HSE06's by our DFT code. These values leave out spin–orbit coupling, which hardly changes the ground state's gap.", "The remaining notes are on the crystal's structure and ground state.", "The gap in r²SCAN is typically 20 to 30% too narrow, by our tests."], "caution": "Some of these results are doubtful; see the notes after them.", "values": {"host_band_gap_eV": 5.1, "stable_charges": [2, 1, 0], "further_charges_may_be_stable": true, "transition_levels": [{"charges": "+2/+1", "above_valence_band_eV": 2.35, "below_conduction_band_eV": 2.75}, {"charges": "+1/0", "above_valence_band_eV": 2.51, "below_conduction_band_eV": 2.59}]}, "structure": {"cell": {"a": 8.6, "c": 10.323}, "sites": [["Mg", "18f", 0.0404, 0.2654, 0.2111], ["Te", "3a", 0, 0, 0], ["Te", "3b", 0, 0, 0.5], ["O", "18f", 0.025, 0.1857, 0.8844], ["O", "18f", 0.0291, 0.2017, 0.4006]], "relaxed_in": "r²SCAN", "starting_structure": "a calculated one from the Materials Project"}, "ground_state": {"method": "r²SCAN", "program": "our DFT code", "energy_above_hull_meV_per_atom": 0, "magnetic_order": "none"}, "notes_on_the_results": {"notes": ["Charges from +2 to 0 were calculated, in a supercell of 80 atoms whose images lie 10.3 Å apart. There, at one mean-value k-point, away from Γ, VASP relaxed seven defect structures with PBEsol, and then, with r²SCAN, the best at each charge that the defect held. A relaxation stops, often at its first step in the second functional, once it is predicted to gain under 4 meV more in the first or 8 meV in the second, and that gain is counted. One that runs out of steps may have up to 50 meV left. The size correction (after Kumagai and Oba) uses a static permittivity of 7.6 to 9.2 by axis. Of two sites it is on the one that is lowest at a charge of +2, by 0.38 eV in PBEsol. Its other charges were started only there, and on another site its levels may differ.", "As the Fermi level rises through the gap, the defect's charge goes from +2 to +1, then 0. (+2/+1) lies 2.35 eV above the valence-band top and 2.75 eV below the conduction-band bottom. (+1/0) lies 2.51 eV above the valence-band top and 2.59 eV below the conduction-band bottom. No negative state was found to be stable in the gap.", "Counting from the valence-band top, the study from r²SCAN's energies, in the same gap, has (+2/+1) at 2.29 eV; (+1/0) at 2.58 eV.", "At a charge of +2, its nearest Te (at first 1.92 Å away) moves about 0.15 Å outwards, and its 3 nearest Mg (at first 2.02 to 2.27 Å away) move about 0.25 Å outwards. At a charge of +1, with one unpaired electron and 92% of the atoms' spin on one Te and four O, its nearest Te (at first 1.92 Å away) moves about 0.05 Å inwards, and its 3 nearest Mg (at first 2.02 to 2.27 Å away) move about 0.25 Å outwards. At a charge of 0, its nearest Te (at first 1.92 Å away) moves about 0.2 Å inwards, and its 3 nearest Mg (at first 2.02 to 2.27 Å away) move about 0.2 Å outwards.", "No run was made at a negative charge, since the search stops where PBEsol shows no level of the defect's own for more electrons, so such a state isn't ruled out.", "The charge +1 is stable by only 0.08 eV, which is within this method's error, so it may not be stable at all. HSE06 often makes so wide a gap too narrow, by a few tenths of an eV or, in the widest, by over 2 eV, so levels may lie further from one edge or both than is given, and one just inside the true gap may be missed.", "The remaining notes are on the crystal's structure and ground state.", "Learned potentials relaxed some other structures of this formula and put them higher, and DFT didn't calculate them, so one may still be lower."]}, "run_times": {"this_property": ["Our DFT code, r²SCAN single point (20 atoms, 54 k-points): 5 s on 4 vCPUs (AMD EPYC 9R45).", "Our DFT code, HSE06 single point with band energies (20 atoms, 3×3×3 k-mesh, bands at 2 k-points): 34 s on 16 vCPUs (AMD EPYC).", "Our DFT code, r²SCAN single point with band energies (20 atoms, 108 k-points, bands at 4 k-points): 10 s on 4 vCPUs (AMD EPYC).", "Our DFT code, r²SCAN DFPT Γ-point phonons, permittivity and Born charges with their ground state (20 atoms, 54 k-points, further k-points of its own for the field's response): 30 s on 16 vCPUs (AMD EPYC).", "pydefect, finite-size charge corrections, 9 runs: 2 to 4 s each on 4 vCPUs, summing to 22 s.", "Its runs, timed or not, include those on the perfect crystal, and the semilocal search for the defect's structures."]}}